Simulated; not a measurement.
{"formula": "TaPdPt6", "space_group": "P4/mmm", "property": "optical response and colour of a metal", "method": {"name": "r²SCAN", "program": "dft", "known_error": "In our tests on 21 metals, its reflectance near 633 nm missed the measured one by 4 percentage points in the median, but by 19 to 28 in copper, TiN and AuAl₂, and in an earlier test by 38 in VN."}, "notes": ["The spectrum is that of independent particles, without local fields or spin–orbit coupling. The free electrons' damping isn't calculated, but taken as 0.1 eV. The transitions between bands are smeared by 0.1 eV, and their lifetimes, which would smooth peaks and dips, are left out.", "A reflectance is a flat surface's at normal incidence, and the colour is that of its mirror reflection in daylight. They and ε are means over polarisations. The film is free-standing and has that mean ε, and the sunlight is AM1.5G. The sphere is far smaller than the wavelength, and a value for a range is a mean over photon energy.", "The lowest plasmon is taken as the first energy at which ε₁ rises through zero with an ε₂ under 2, or under 5 if that zero is sharp."], "structure": {"cell": {"a": 5.598, "c": 3.923}, "sites": [["Ta", "1a", 0, 0, 0], ["Pd", "1c", 0.5, 0.5, 0], ["Pt", "2f", 0, 0.5, 0], ["Pt", "4k", 0.2453, 0.2453, 0.5]], "relaxed_in": "r²SCAN", "starting_structure": "a guess, made by putting other elements into another crystal's structure, and relaxing or resizing it with learned potentials"}, "values": {"unscreened_plasma_energy_of_free_electrons_eV": 5.09, "least_unscreened_plasma_energy_over_polarisations_eV": 4.87, "polarisation_of_plasmon_and_onset": "none, as they are those of the mean ε", "lowest_plasmon_eV": null, "interband_onset_eV": null, "reflectance_percent": {"450 nm": 66, "550 nm": 67, "633 nm": 66, "650 nm": 65}, "permittivity_at_633_nm": {"ε1": 0.31, "ε2": 47}, "interband_ε2": {"0.5 eV": 79, "0.75 eV": 60, "1 eV": 36, "1.25 eV": 30, "1.5 eV": 37, "2 eV": 46, "3 eV": 19, "5 eV": 7.4}, "colour_CIELAB": {"L*": 85, "a*": 0, "b*": 1, "C*": 1}, "sunlight_absorbed_by_an_opaque_piece_percent": 34, "daylight_through_a_10_nm_film_percent": 10, "width_of_hyperbolic_range_eV": 0.0, "absorption_of_a_small_sphere_in_water_um2_per_um3": {"400 to 700 nm": 8.9, "700 to 1350 nm": 3.6}, "mean_interband_ε2_from_800_to_2500_nm": 46}, "ground_state": {"method": "r²SCAN", "program": "dft", "energy_above_hull_meV_per_atom": 0, "magnetic_order": "none"}, "notes_on_the_results": {"notes": ["The free electrons' plasma energy is 5.09 eV (5.2 across c and 4.9 along c). The mean ε₁ first rises through zero at 1.20 eV, but with an ε₂ of 32 that is too damped to count as a plasmon. The mean ε has no plasmon up to 24 eV.", "Up to 8 eV, the mean ε₂ of the transitions between bands has a local peak of 46 at 2.0 eV. It is already over 1 at 0.3 eV, the lowest energy that is looked at, so no onset is given.", "At 633 nm, by axis, ε is −1.3 + 41i across c and 3.6 + 57i along c. Depending on the polarisation, it reflects 65% across c and 68% along c, a contrast of 3 points.", "The absorption of a small sphere of it in water has no strong, clear peak between 0.5 and 5 eV, but rises to 71 μm² per μm³ by 5 eV. The sphere's plasmon needs ε₁ near −3.5 and a small ε₂.", "From 1.17 eV to 1.22 eV, ε₁ is negative for one polarisation and positive for another. But to count as hyperbolic it has to be larger in size than ε₂ in both, and no such range is 0.05 eV wide. Within that stretch it comes nearest at 1.19 eV, where ε is −2.0 + 34i across c and 1.7 + 28i along c."]}, "run_times": {"this_property": ["r²SCAN single point with independent-particle optics (8 atoms, 504 k-points, 252-point k-mesh for the optics, 149 bands, k·p interpolation between the k-points): 1.8 min on 4 vCPUs (AMD EPYC)."]}}